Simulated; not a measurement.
{"film": "NiAl", "face": "NiAl(100)", "precursor": "Ni(iPr-amd)2", "co_reactants": ["Al(CH3)3", "H2"], "abbreviations": {"HiPr-amd": "N,N'-diisopropylacetamidine, C8H18N2", "iPr-amd": "N,N'-diisopropylacetamidinate, C8H17N2"}, "about": "A calculated cycle of thermal atomic layer deposition (ALD), in growth on one face of the film itself, so it says nothing of nucleation on another material. Its values are calculated, and use a measurement only where they say so. The precursor and the process may never have been tried, and volatility wasn't calculated. * marks an adsorbed species, (g) a gas and (s) a solid. Formulas show which atoms are joined, and no multiple bonds.", "caveat": "In rev-vdW-DF2's tests of this slab with Cl, CO and an adatom, a finer k-mesh than the energies' moved an energy of adsorption by up to 0.02 eV (1.4%), a wider cell (where the site was the same) by 0.007 eV (0.4%), and more held layers by 0.03 eV (1.9%), where the percentages are of those energies' mean size.", "series": ["Thermal ALD on NiAl(100) with Al(CH3)3 and then H2, in which the metal's precursor changes", "Thermal ALD on NiAl(100) from Ni(iPr-amd)2, in which the co-reactant changes", "Thermal ALD from Ni(iPr-amd)2 and Al(CH3)3 and then H2, in which the film or its face changes"], "conditions": "Ni(iPr-amd)2 at 10 Pa for 2 s, then Al(CH3)3 at 100 Pa for 10 s, then H2 at 100 Pa for 10 s, each followed by 5 s in vacuum. Single Al(CH3)3 units are in equilibrium with larger molecules, which are taken to land as such units with no barrier.", "method": {"slab": "The slab was cut from the crystal at rev-vdW-DF2's lattice (a = 2.881 Å), and is 8.6 Å thick, with its lowest 57% of atoms held and Al outermost. In rev-vdW-DF2 its surface energy is 26% above that of the lowest face that was tried, (110), at chemical potentials midway between those of the film's equilibria with its two neighbouring solids.", "dft": "Plane-wave PAW DFT in our DFT code. Each adsorbed fragment and each step was calculated alone on a slab about 11 to 14 Å wide. Learned potentials proposed poses and paths, and rev-vdW-DF2 gave the structures and the adsorbates' harmonic vibrations. r²SCAN+rVV10, optB88-vdW and RPBE are single points on those. optB88-vdW is close kin to rev-vdW-DF2, so their agreement shows little. RPBE has no dispersion, and can leave a molecule unbound on those structures, which acts as a false barrier to its landing, so its kinetics means little for bulky precursors.", "network": "The steps were listed by rule: the loss of each ligand, the scissions of small fragments, chosen transfers of H and of ligands, and the ways to volatile products. A step outside that list may be faster. A metal complex or silane that any of our cycles doses is taken only in the pose in which it lands, even where a step makes it on the face. Some have a form that is lower by 0.2 to about 2 eV, so such a step can be far too slow. A larger ligand breaks down only by the one or two routes that a rough search with the learned potential PET-MAD found easiest, and takes H in one order. That choice matters: for one Ru precursor, adding other cycles' carbon fragments cut the growth 7 to 600 times, and the precursor's own deposition thousands of times. The co-reactant by itself runs on all this cycle's steps, which depend on the precursor's ligands, so its own deposit, and whether growth counts as self-limited, can differ greatly between cycles on one face.", "rates": "Harmonic transition-state theory, on the adsorbates' own modes less a saddle's lowest, with those under 50 cm⁻¹ raised to that, and ideal gases with their full entropy. There's no tunnelling, and equivalent paths count once. Diffusion and a molecule's landing in its adsorbed state are assumed to have no barrier. An atom joins or leaves a solid, with no barrier, as a bare adatom. On a flat face a lone one usually lies well above the solid, so the last ligand may leave more easily at a real step or island. A metal atom can also do so with one of the face's O, as at a kink, and in a further run with one halogen. Either can give etching, which may or may not be real. Where DFT's layers of a compound film's own elements, or of Al or Zn, gather into islands, atoms also pass straight between those and the solids, which can speed etching as well as growth, though a step's values are a lone adatom's. Other atoms first have to leave theirs.", "simulation": "Our own mean-field rate equations, with 15 sites a nm² and nothing fitted to measurements, ran from the clean face for up to 100 cycles. Residues can go on building up for thousands, so even a growth that isn't marked as still changing may later fall, or stop. By-products never return, one with a metal, Si or B but no C or H leaves no faster than its vapour pressure in that functional allows (where it isn't also a reactant, and the calculated solids and 100 Pa of O2 can make it up; RPBE's is often many powers of ten above the others', and can give false etching), and the face keeps its structure. In a cycle, residues stay on top and block the face, and a solid that their chemical potentials favour is only noted. The precursor was also run by itself, on the steps that all its cycles on this face share, and once more with its metal's carbides, nitrides, oxides and phosphides free to grow and one atomic layer of the film within reach. Any carbon of its own can also become graphite, with no barrier, in a third such run, and in no other. In those three its own O, and its N except on a nitride, are crowded as its other fragments are. No other solid has a surface of its own, so the model can miss the growth of an oxide that ends a real window. The cycles ended sooner only where they repeated exactly, or were very slow to integrate. Any others are marked as still changing if their deposit varied by over 5% plus 0.005 atoms a nm² in the last 30, unless they swing. A swing's mean can depend on the time steps. The metal and each calculated compound of the film's two elements can grow, with no barrier to nucleation or to mixing, though a bare metal atom reaches a compound only through its pure solid, and one atomic layer of the earlier film can react in each cycle, or in the whole of a reactant's run by itself. Many windows rest on that depth. Bare foreign adatoms that are under 1e-20 a site name no solid, unless the face also holds islands of them, or bare carbon chains.", "crowding": "A fragment's binding weakens as in DFT's layers of it, or of one with the same two or more atoms other than H, and steeply beyond the densest, which a small cell can make too sharp for a large ligand. Any other, and NH3, is raised by the layer's spreading pressure times its van der Waals footprint, and if it's volatile by at most its binding. Any attraction in DFT's layers is left out, unless single atoms gather into islands. A gas with a calculated vapour pressure counts as volatile above 1e-4 Pa, a sharp switch that can itself start or stop the growth. Only this cycle's own layers lend their curves, so another cycle on this face may crowd the same fragment differently. A molecule that may lie on top of the layer takes almost no room, so one that evaporates slowly can pile up past a layer. A metal complex's saddle is raised as its reactants are, and any other by the mean of its two sides. There are no hydrogen bonds between unlike species, so NH3 and H2O are hindered too much. In 5678 of our rev-vdW-DF2 calculations of a fragment or a saddle in a layer of another, made after this rule was chosen, the mean rise was 0.52 eV, and 0.80 eV by this rule, whose mean error was 0.50 eV (77% of the rises' mean size). 40% of those layers were of O, CO, Cl or F, and 75% on pure metals. A full layer can jam, since a step's products need their whole size in it, which can give a false lack of growth. Growth can be very sensitive to those sizes: making one residue 7% smaller cut one cycle's a hundredfold, and giving fragments that differ only in H their own sizes, in place of one, moved some onsets by over 200 K, in several functionals alike. The model also assumes that H crowds only H, that bare metal atoms crowd only each other, that a co-reactant's own O, N, halogen, Si, B, Al or Zn species crowd only each other (but for O beside a halide or oxide precursor), and that all the rest crowd each other. In DFT's layers those groups do crowd each other. The assumption stands in for a real layer's defects and for reactions on top of it, so the groups' amounts can add up to more than a real face holds. One further run has a single group. Where a layer was calculated in two cells, and its lone fragment binds more strongly in the wider one than in the narrower, that gain is left out, as is any smaller repulsion."}, "checks_against_measurements": ["This model missed our pass mark against published processes (70% of each outcome right, and temperatures within 50 K, better than guessing their median and 75% in order). So did an earlier version, whose cases guided its changes. It ran at its own doses, on flat faces, and is fitted to no case, but wasn't built blind to any. Growth counted, self-limited or not, at any temperature that the paper tried, unless one foreign solid stayed favoured. The figures are rev-vdW-DF2's. Its new cases are too few for a pass. Of 6 processes that grew the metal, it grew it in 3, but all of those are just old cases with one more dose. In 6 that grew an oxide or a nitride, it grew no metal, but nothing else either. For 7 precursors, its temperatures of decomposition were a mean 219 K from the published ones (42% of the absolute temperature; +162 K with its sign), or 120 K (23%; +40 K) if their carbon can become graphite, against 85 K for guessing their median. Many of the published ones are only upper bounds, and one is disputed. On the old cases, which are no test of the changes, it grew the metal in 19 of the 24 that did (RPBE in 4, and rev-vdW-DF2 in 2 if every adsorbate crowds every other), and wrongly in 3 of the 11 that didn't. It was off by 78 K (16%; +58 K) in 18 lowest reported temperatures of growth, against 47 K for guessing, and by 267 K (50%; +255 K) in 8 of decomposition, or 126 K (24%; +37 K) with graphite, against 86 K. Temperatures outside 50 to 650 °C count as those ends, and without graphite 9 of the 15 precursors didn't decompose below 650 °C. Most of the processes that grew the metal burn the ligands of Ru, Rh or Ir, and none confirms the model's growth from a chloride, or of a silicide or an aluminide.", "The model also missed our pass mark on published processes for Co, Cu, Ni, Pt, W and four nitrides, with no silicide or aluminide among them. They were listed beforehand, but the model was then changed after runs on closely related cycles, and a few weren't calculated. In rev-vdW-DF2 it grew the metal in 13 of 15 that did (7 if every adsorbate crowds every other, and 4 in RPBE), though two of those were only a Cu precursor's own decomposition. The count stayed at 13 until more of nitrogen's steps were added, which made it 14, but that came after these results had been seen, so the gain is no test. It grew the metal in just 2 of 12 more that had been set aside as poorer tests. It grew a conducting nitride in 2 of 10 that did, and only from 450 °C. Of 28 that gave an oxide, another nitride or nothing, it wrongly grew the conductor in 11 (4 with that crowding), and nothing in 14. With O₂ or O₃ as the only co-reactant, all 12 processes of Co, Cu, Ni and W really gave oxides, but it gave the metal in 7. It was off by a mean 122 K (23% of the absolute temperature; +89 K with its sign) in 11 lowest reported temperatures of growth, most of all on the nitrides, against 79 K for guessing their median. In 11 temperatures of decomposition, many only bounds and none on Cu or Ni, it was off by 264 K (51%; +264 K), or 135 K (26%; +84 K) with graphite, against 66 K. Those figures count as 650 °C the 2 that didn't grow below that, and the 7 that didn't decompose (1 with graphite).", "Against the tabulated enthalpies of 26 whole reactions of 12 precursors (halides, carbonyls and RuO₄), for each molecule of precursor, the mean absolute error was 1.57 eV (47% of the mean size) in rev-vdW-DF2, 1.59 (47%) in r²SCAN+rVV10, 1.94 (57%) in optB88-vdW and 1.76 (52%) in RPBE. Every one was too far uphill in every method, so the methods' spread doesn't show this error. VASP repeated three of them in all but RPBE, and was a further 0.05 to 0.36 eV uphill (2% to 13% of the error). In rev-vdW-DF2, 93 differences between them of over 0.3 eV (5.1 on average) were 15% off, and 95% had the right sign. So rev-vdW-DF2 missed our pass mark (0.5 eV and 15%). For 3 that burn two precursors' ligands, the mean absolute error was 5.53 eV (8.9% of the mean size) in rev-vdW-DF2, 4.46 (7.1%) in r²SCAN+rVV10, 5.67 (9.1%) in optB88-vdW and 4.88 (7.8%) in RPBE. So rev-vdW-DF2 missed our pass mark (the same).", "Against 15 barriers of small molecules on Ru, Rh, Ir and NiAl, derived from measurements (three are those of functionals that match molecular beams, one of them RPBE), the mean absolute error was 0.41 eV (46% of the mean size) in rev-vdW-DF2, 0.50 (55%) in r²SCAN+rVV10, 0.35 (39%) in optB88-vdW and 0.16 (18%) in RPBE. On average rev-vdW-DF2 put the 7 from the gas 0.56 eV (77%) too low, the 5 splittings on the surface 0.29 eV (31%) too low and the 3 recombinations 0.28 eV (22%) too high. In rev-vdW-DF2, 29 differences between them of over 0.2 eV (0.87 on average) were 58% off, and 86% had the right sign. So rev-vdW-DF2 missed our pass mark (0.2 eV and 25%, with differences under 50% off and 85% right in sign). RPBE met it. Trends between faces are barely tested. No measured case had a halogen, a precursor or a large ligand, or was on Mo or a silicide.", "Against 9 binding energies of H, O and small molecules on Ru, Rh and Ir, derived from measurements, the mean absolute error was 0.33 eV (29% of the mean size) in rev-vdW-DF2, 0.49 (43%) in r²SCAN+rVV10, 0.33 (29%) in optB88-vdW and 0.29 (25%) in RPBE. In rev-vdW-DF2, all of them were too strong. RPBE's error is mostly that of NH₃ and two alkanes, which it binds too weakly or not at all. In rev-vdW-DF2, 7 differences between them of over 0.2 eV (0.61 on average) were 25% off, and 100% had the right sign. So rev-vdW-DF2 missed our pass mark (0.2 eV and 25%, with differences under 50% off and 85% right in sign). Trends between faces are barely tested. No measured case had a halogen, a precursor or a large ligand, or was on Mo or a compound."], "this_network": {"fragments": 89, "steps": {"with a saddle": 121, "with no saddle on their lowest proposed path": 2, "with an estimated top": 5}, "layers": 15}, "how_steps_are_given": "Each functional's list is the reaction energy and the barrier (electronic, in eV), and log10 of the rate constant per second at 200, 300 and 400 °C. All are for the bare face, and count from reactants that lie apart, so crowding changes them. A rate is the constant times each reactant's coverage, and a landing's is for one site at its dose's pressure. The bonds and the prefactor are rev-vdW-DF2's, and the prefactor goes with the electronic barrier at 300 °C. The lists of fastest steps rank only scissions, chosen transfers and desorption, and not additions or most other reverse steps, which may be faster.", "cycle": {"simulation": "rev-vdW-DF2's at 400 °C", "outcome": "the cycles deposit an excess of the co-reactant's metal, with solid AlN favoured; the co-reactant by itself, from the clean face, goes on depositing its own metal", "route": "A closed route for one unit of film, which doesn't run at any useful rate. It's pieced together from the commonest steps in any of that simulation's cycles, with a preference for taking up a co-reactant and for ordinary by-products.", "net": {"reaction": "Ni(iPr-amd)2(g) + Al(CH3)3(g) + 1/2 H2(g) → NiAl(s) + 2 CH3CH(CH3)NC(CH3)NC(CH3)CH3(g) + 3 CH4(g)", "electronic energy, and free energy at 200, 300 and 400 °C with each gas at 1 bar, in eV": {"rev-vdW-DF2": [-2.53, -4.3, -4.65, -4.99], "r²SCAN+rVV10": [-2.46, -4.23, -4.58, -4.92], "optB88-vdW": [-2.25, -4.02, -4.37, -4.71], "RPBE": [-3.29, -5.05, -5.41, -5.75]}, "agreement": "The functionals agree on the sign at 300 °C, where they differ by up to 1.04 eV, or 22% of its mean size.", "by_other_methods": {"about": "Enthalpy at 298 K, partly from measurement. The gases and the solid's free atoms are in each method, in Gaussians, with rev-vdW-DF2's vibrations. The atoms condense by their elements' measured enthalpies of sublimation (CRC Handbook, 2000), and a compound forms from its elements in rev-vdW-DF2. It has no spin–orbit coupling, whose lowering of a heavy atom would put deposition further downhill. No rate or simulation uses it. Against the tabulated enthalpies of 12 reductions of gaseous halides and oxides by H₂, the mean absolute error was 0.46 eV (20% of the mean size) in ωB97M-V, 0.55 (23%) in ωB97M(2) and 0.35 (15%) in CCSD(T). So ωB97M-V missed our pass mark (0.5 eV and 15%). On the 26 reactions by which the slabs' methods were checked, the mean absolute error was 0.72 eV (21% of the mean size) in ωB97M-V, 0.85 (25%) in ωB97M(2) and 0.32 (9.4%) in CCSD(T). On the 3 that burn ligands, the mean absolute error was 1.68 eV (2.7% of the mean size) in ωB97M-V, 1.68 (2.7%) in ωB97M(2) and 0.32 (2.1%) in CCSD(T) (on the 1 that gave a value). No scored case had Rh or Ir. The double hybrid ωB97M(2) can break down on Ni and Co complexes: it gives 4.0 eV for Ni(CO)4 → Ni + 4 CO, over twice CCSD(T)'s 1.9. No scored case had Co.", "enthalpy_at_25_°C_eV": {"ωB97M-V": -2.38, "ωB97M(2)": -2.14}}}, "doses": [{"dose": "Ni(iPr-amd)2", "sum": "Ni(iPr-amd)2(g) + Al* → NiAl(s) + 2 CH3CH(CH3)NC(CH3)NC(CH3)CH3(g) + H2(g)", "steps": [{"step": "Ni(iPr-amd)2(g) → Ni(iPr-amd)2*", "rev-vdW-DF2": [-1.11, 0.0, 3.6, 3.6, 3.6], "r²SCAN+rVV10": [-1.09, 0.0, 3.6, 3.6, 3.6], "optB88-vdW": [-1.41, 0.0, 3.6, 3.6, 3.6], "RPBE": [0.8, 0.8, -11.6, -10.0, -8.9]}, {"step": "Ni(iPr-amd)2* → Ni(CH3CH(CH3)NC(CH3)NC(CH3)CH3)(iPr-amd)* + H*", "rev-vdW-DF2": [-4.72, 0.0, 13.0, 13.1, 13.1], "r²SCAN+rVV10": [-4.91, 0.0, 13.0, 13.1, 13.1], "optB88-vdW": [-4.68, 0.0, 13.0, 13.1, 13.1], "RPBE": [-2.97, 0.0, 13.0, 13.1, 12.6], "bonds_at_the_saddle": "C–H 1.41 Å", "log10_prefactor": 13.1}, {"step": "Ni(CH3CH(CH3)NC(CH3)NC(CH3)CH3)(iPr-amd)* → Ni(iPr-amd)* + CH3CH(CH3)NC(CH3)NC(CH3)CH3*", "note": "Its top isn't a converged saddle, but is held where a learned potential's was.", "rev-vdW-DF2": [-1.29, 0.62, 6.0, 7.2, 8.0], "r²SCAN+rVV10": [-1.38, 0.71, 5.1, 6.4, 7.4], "optB88-vdW": [-1.28, 0.62, 6.0, 7.2, 8.1], "RPBE": [-1.68, 0.54, 6.9, 8.0, 8.7], "log10_prefactor": 12.7}, {"step": "Ni(iPr-amd)* → Ni(CH3CH(CH3)NC(CH3)NC(CH3)CH3)* + H*", "rev-vdW-DF2": [-0.19, 0.65, 7.3, 8.3, 9.0], "r²SCAN+rVV10": [-0.15, 0.6, 7.9, 8.8, 9.4], "optB88-vdW": [-0.22, 0.74, 6.3, 7.5, 8.4], "RPBE": [-0.58, 0.7, 6.8, 7.9, 8.7], "bonds_at_the_saddle": "C–H 1.57 Å", "log10_prefactor": 14.0}, {"step": "Ni(CH3CH(CH3)NC(CH3)NC(CH3)CH3)* → Ni* + CH3CH(CH3)NC(CH3)NC(CH3)CH3*", "rev-vdW-DF2": [-0.26, 1.05, 1.2, 3.2, 4.5], "r²SCAN+rVV10": [-0.11, 1.27, -1.1, 1.2, 2.9], "optB88-vdW": [-0.32, 0.98, 2.0, 3.8, 5.1], "RPBE": [-0.24, 1.19, -0.2, 2.0, 3.5], "bonds_at_the_saddle": "Ni–N 3.52 Å", "log10_prefactor": 12.4}, {"step": "CH3CH(CH3)NC(CH3)NC(CH3)CH3* → CH3CH(CH3)NC(CH3)NC(CH3)CH3(g)", "times": "2", "rev-vdW-DF2": [3.55, 3.55, -16.9, -10.5, -5.9], "r²SCAN+rVV10": [3.79, 3.79, -19.4, -12.5, -7.7], "optB88-vdW": [3.7, 3.7, -18.5, -11.8, -7.1], "RPBE": [1.77, 1.77, 2.0, 5.2, 7.4], "log10_prefactor": 20.8}, {"step": "2 H* → H2*", "rev-vdW-DF2": [1.0, 1.2, 0.7, 2.9, 4.5], "r²SCAN+rVV10": [1.13, 1.35, -0.9, 1.6, 3.4], "optB88-vdW": [1.07, 1.28, -0.2, 2.2, 3.9], "RPBE": [0.84, 1.16, 1.1, 3.3, 4.8], "bonds_at_the_saddle": "H–H 0.83 Å", "log10_prefactor": 13.5}, {"step": "H2* → H2(g)", "rev-vdW-DF2": [0.04, 0.04, 11.3, 11.2, 11.1], "r²SCAN+rVV10": [0.03, 0.03, 11.4, 11.3, 11.2], "optB88-vdW": [0.05, 0.05, 11.2, 11.1, 11.0], "RPBE": [0.0, 0.0, 11.7, 11.5, 11.4], "log10_prefactor": 11.5}, {"step": "Ni* → Ni(s)", "reaction_energy_eV": {"rev-vdW-DF2": 0.21, "r²SCAN+rVV10": -0.05, "optB88-vdW": 0.28, "RPBE": 0.38}}, {"step": "Ni(s) + Al* → NiAl(s)", "reaction_energy_eV": {"rev-vdW-DF2": -0.79, "r²SCAN+rVV10": -0.84, "optB88-vdW": -0.71, "RPBE": -0.78}}]}, {"dose": "Al(CH3)3", "sum": "Al(CH3)3(g) + 2 Al* → 3 Al(CH3)*", "steps": [{"step": "Al(CH3)3(g) → Al(CH3)3*", "rev-vdW-DF2": [-1.49, 0.0, 5.0, 4.9, 4.9], "r²SCAN+rVV10": [-1.74, 0.0, 5.0, 4.9, 4.9], "optB88-vdW": [-1.47, 0.0, 5.0, 4.9, 4.9], "RPBE": [-0.5, 0.0, 3.9, 3.2, 2.8]}, {"step": "Al(CH3)3* → Al(CH3)2* + CH3*, with no saddle by assumption", "note": "Many starts of Al(CH3)3* fell apart as they relaxed on the learned potential PET-MAD, so the simulation lets it split and rejoin with no saddle, beside any path that has one. DFT didn't test that.", "reaction_energy_eV": {"rev-vdW-DF2": -0.74, "r²SCAN+rVV10": -0.69, "optB88-vdW": -0.77, "RPBE": -0.96}}, {"step": "Al(CH3)2* → Al(CH3)* + CH3*", "rev-vdW-DF2": [-0.82, 0.06, 11.9, 12.0, 12.1], "r²SCAN+rVV10": [-0.79, 0.16, 10.8, 11.1, 11.3], "optB88-vdW": [-0.89, 0.01, 12.4, 12.4, 12.4], "RPBE": [-0.97, 0.07, 11.7, 11.9, 12.0], "bonds_at_the_saddle": "Al–C 2.98 Å", "log10_prefactor": 12.5}, {"step": "Al* + CH3* → Al(CH3)*", "times": "2", "note": "Its top isn't a converged saddle, but is held where a learned potential's was.", "rev-vdW-DF2": [0.22, 1.01, 1.5, 3.3, 4.6], "r²SCAN+rVV10": [0.27, 1.09, 0.6, 2.6, 4.0], "optB88-vdW": [0.23, 1.04, 1.2, 3.0, 4.4], "RPBE": [-0.01, 1.1, 0.5, 2.5, 3.9], "log10_prefactor": 12.2}]}, {"dose": "H2", "sum": "3 Al(CH3)* + 3/2 H2(g) → 3 Al* + 3 CH4(g)", "steps": [{"step": "H2(g) → H2*", "times": "3/2", "rev-vdW-DF2": [-0.04, 0.0, 5.8, 5.7, 5.7], "r²SCAN+rVV10": [-0.03, 0.0, 5.8, 5.7, 5.7], "optB88-vdW": [-0.05, 0.0, 5.8, 5.7, 5.7], "RPBE": [0.0, 0.0, 5.8, 5.7, 5.7]}, {"step": "Al(CH3)* → Al* + CH3*", "times": "3", "note": "Its top isn't a converged saddle, but is held where a learned potential's was.", "rev-vdW-DF2": [-0.22, 0.78, 3.4, 4.8, 5.8], "r²SCAN+rVV10": [-0.27, 0.82, 3.0, 4.5, 5.5], "optB88-vdW": [-0.23, 0.81, 3.1, 4.6, 5.6], "RPBE": [0.01, 1.11, 0.0, 2.0, 3.4], "log10_prefactor": 11.7}, {"step": "H2* → 2 H*", "times": "3/2", "rev-vdW-DF2": [-1.0, 0.2, 8.2, 8.5, 8.6], "r²SCAN+rVV10": [-1.13, 0.22, 7.9, 8.3, 8.5], "optB88-vdW": [-1.07, 0.22, 8.0, 8.3, 8.5], "RPBE": [-0.84, 0.32, 6.9, 7.4, 7.7], "bonds_at_the_saddle": "H–H 0.83 Å", "log10_prefactor": 10.2}, {"step": "CH3* + H* → CH4*", "times": "3", "rev-vdW-DF2": [0.66, 1.57, -4.2, -1.4, 0.6], "r²SCAN+rVV10": [0.74, 1.69, -5.4, -2.4, -0.2], "optB88-vdW": [0.73, 1.69, -5.5, -2.4, -0.2], "RPBE": [0.4, 1.58, -4.4, -1.5, 0.6], "bonds_at_the_saddle": "C–H 1.44 Å", "log10_prefactor": 12.4}, {"step": "CH4* → CH4(g)", "times": "3", "rev-vdW-DF2": [0.1, 0.1, 11.6, 11.6, 11.5], "r²SCAN+rVV10": [0.11, 0.11, 11.5, 11.5, 11.5], "optB88-vdW": [0.13, 0.13, 11.2, 11.3, 11.3], "RPBE": [-0.04, 0.0, 13.0, 12.8, 12.6], "log10_prefactor": 12.5}]}]}, "competing_reactions": {"fastest_steps_of_each_reactant_and_ligand": {"Ni(iPr-amd)2*": [{"step": "Ni(iPr-amd)2* → Ni(CH3CH(CH3)NC(CH3)NC(CH3)CH3)(iPr-amd)* + H*", "values": "as above"}, {"step": "Ni(iPr-amd)2* + H* → Ni(iPr-amd)* + HiPr-amd*", "note": "Its top isn't a converged saddle, but is held where a learned potential's was.", "rev-vdW-DF2": [-5.38, 0.0, 13.0, 13.1, 13.1], "r²SCAN+rVV10": [-5.71, 0.0, 13.0, 13.1, 13.1], "optB88-vdW": [-5.19, 0.0, 13.0, 13.0, 12.6], "RPBE": [-3.87, 1.19, -1.0, 1.0, 2.4], "log10_prefactor": 13.1}, {"step": "Ni(iPr-amd)2* → Ni(iPr-amd)2(g)", "rev-vdW-DF2": [1.11, 1.11, 7.9, 9.9, 11.3], "r²SCAN+rVV10": [1.09, 1.09, 8.2, 10.1, 11.4], "optB88-vdW": [1.41, 1.41, 4.7, 7.2, 9.0], "RPBE": [-0.8, 0.0, 13.0, 13.1, 13.1], "log10_prefactor": 19.6}], "Al(CH3)3*": [{"step": "Al(CH3)3* → Al(CH3)2* + CH3*", "rev-vdW-DF2": [-0.74, 0.01, 12.4, 12.4, 12.4], "r²SCAN+rVV10": [-0.69, 0.13, 11.2, 11.4, 11.6], "optB88-vdW": [-0.77, 0.0, 12.7, 12.6, 12.6], "RPBE": [-0.96, 0.0, 13.0, 12.9, 12.9], "bonds_at_the_saddle": "Al–C 3.02 Å", "log10_prefactor": 12.5}, {"step": "Al(CH3)3* → Al(CH3)3(g)", "rev-vdW-DF2": [1.49, 1.49, 3.5, 6.1, 7.9], "r²SCAN+rVV10": [1.74, 1.74, 0.9, 3.9, 6.0], "optB88-vdW": [1.47, 1.47, 3.7, 6.2, 8.0], "RPBE": [0.5, 0.5, 13.0, 13.1, 13.1], "log10_prefactor": 19.2}], "H2*": [{"step": "H2* → H2(g)", "values": "as above"}, {"step": "H2* → 2 H*", "values": "as above"}], "iPr-amd*": [{"step": "iPr-amd* → CH3CH(CH3)NCCH3* + CH3CH(CH3)N*", "rev-vdW-DF2": [-0.56, 0.2, 11.0, 11.3, 11.4], "r²SCAN+rVV10": [-0.46, 0.21, 10.9, 11.1, 11.3], "optB88-vdW": [-0.68, 0.13, 11.8, 11.9, 11.9], "RPBE": [-0.54, 0.48, 8.1, 8.8, 9.3], "bonds_at_the_saddle": "C–N 1.92 Å", "log10_prefactor": 13.0}, {"step": "iPr-amd* → CH3CH(CH3)NC(CH3)NC(CH3)CH3* + H*", "rev-vdW-DF2": [-0.14, 0.63, 6.8, 7.6, 8.2], "r²SCAN+rVV10": [-0.12, 0.64, 6.7, 7.6, 8.2], "optB88-vdW": [-0.2, 0.63, 6.8, 7.7, 8.2], "RPBE": [0.02, 1.07, 2.1, 3.8, 4.9], "bonds_at_the_saddle": "C–H 1.61 Å", "log10_prefactor": 13.2}], "CH3*": [{"step": "CH3* → CH2* + H*", "rev-vdW-DF2": [-0.2, 1.3, -0.3, 1.8, 3.4], "r²SCAN+rVV10": [-0.18, 1.35, -0.9, 1.4, 2.9], "optB88-vdW": [-0.26, 1.34, -0.7, 1.5, 3.0], "RPBE": [-0.08, 1.41, -1.5, 0.8, 2.5], "bonds_at_the_saddle": "C–H 1.59 Å", "log10_prefactor": 13.2}, {"step": "CH3* → CH3(g)", "rev-vdW-DF2": [2.71, 2.71, -12.1, -7.3, -4.0], "r²SCAN+rVV10": [2.61, 2.61, -11.1, -6.5, -3.3], "optB88-vdW": [2.72, 2.72, -12.2, -7.4, -4.1], "RPBE": [2.31, 2.31, -7.9, -3.9, -1.0], "log10_prefactor": 16.5}]}, "the_precursor_alone": {"about": "One dose and purge of the precursor on the clean face at 400 °C, in rev-vdW-DF2's simulation.", "gases_given_off_less_taken_up_per_nm2": {"H2(g)": 5.5, "Ni(iPr-amd)2(g)": -0.6, "CH3CH(CH3)NC(CH3)NC(CH3)CH3(g)": 0.035}, "left_on_each_nm2": {"CH2C(CH2)N*": 2.1, "C2*": 1.1, "Ni*": 0.97, "Al*": 0.31, "N*": 0.26, "CHCHCH*": 0.24}, "one_of_its_routes": "Ni(iPr-amd)2(g) → Ni* + 4 CH2C(CH2)N* + 9 H2(g) + 2 C2*", "steps": [{"step": "Ni(iPr-amd)2(g) → Ni(iPr-amd)2*", "values": "as above"}, {"step": "Ni(iPr-amd)2* → Ni(CH3CH(CH3)NC(CH3)NC(CH3)CH3)(iPr-amd)* + H*", "values": "as above"}, {"step": "Ni(CH3CH(CH3)NC(CH3)NC(CH3)CH3)(iPr-amd)* → Ni(iPr-amd)* + CH3CH(CH3)NC(CH3)NC(CH3)CH3*", "values": "as above"}, {"step": "Ni(iPr-amd)* → Ni* + iPr-amd*", "note": "Its lowest proposed path had no saddle. Any further barrier is the height of a pose on that path over the lowest one.", "rev-vdW-DF2": [-0.3, 0.74, 5.9, 7.3, 8.4], "r²SCAN+rVV10": [-0.14, 0.85, 4.8, 6.4, 7.6], "optB88-vdW": [-0.35, 0.72, 6.1, 7.5, 8.5], "RPBE": [-0.85, 0.72, 6.2, 7.6, 8.5], "log10_prefactor": 13.9}, {"step": "iPr-amd* → CH3CH(CH3)NCCH3* + CH3CH(CH3)N*", "times": "2", "values": "as above"}, {"step": "CH3CH(CH3)NCCH3* → CH3C(CH3)NCCH3* + H*", "times": "2", "rev-vdW-DF2": [0.33, 0.88, 4.5, 5.9, 6.9], "r²SCAN+rVV10": [0.41, 0.91, 4.1, 5.6, 6.7], "optB88-vdW": [0.31, 0.91, 4.2, 5.7, 6.7], "RPBE": [0.48, 0.97, 3.6, 5.1, 6.3], "bonds_at_the_saddle": "C–H 1.59 Å", "log10_prefactor": 13.7}, {"step": "CH3C(CH3)NCCH3* → CH3C(CH3)N* + CH3C*", "times": "2", "rev-vdW-DF2": [-0.93, 0.77, 6.6, 8.0, 9.0], "r²SCAN+rVV10": [-1.08, 0.55, 9.0, 10.0, 10.7], "optB88-vdW": [-0.99, 0.72, 7.1, 8.4, 9.4], "RPBE": [-1.37, 0.62, 8.2, 9.3, 10.1], "bonds_at_the_saddle": "C–N 1.84 Å", "log10_prefactor": 14.8}, {"step": "CH3CH(CH3)N* → CH3C(CH3)N* + H*", "times": "2", "rev-vdW-DF2": [-0.41, 0.17, 12.0, 12.1, 12.2], "r²SCAN+rVV10": [-0.47, 0.13, 12.5, 12.5, 12.5], "optB88-vdW": [-0.42, 0.2, 11.7, 11.9, 12.0], "RPBE": [-0.45, 0.31, 10.5, 10.9, 11.2], "bonds_at_the_saddle": "C–H 1.54 Å", "log10_prefactor": 13.6}, {"step": "CH3C(CH3)N* → CH3C(CH2)N* + H*", "times": "4", "rev-vdW-DF2": [-0.44, 0.91, 3.7, 5.1, 6.1], "r²SCAN+rVV10": [-0.51, 1.0, 2.8, 4.3, 5.4], "optB88-vdW": [-0.49, 0.89, 3.9, 5.2, 6.2], "RPBE": [-0.14, 1.12, 1.5, 3.2, 4.5], "bonds_at_the_saddle": "C–H 1.70 Å", "log10_prefactor": 13.1}, {"step": "CH3C(CH2)N* → CH2C(CH2)N* + H*", "times": "4", "rev-vdW-DF2": [-0.96, 0.88, 4.8, 6.1, 7.1], "r²SCAN+rVV10": [-1.03, 1.01, 3.4, 5.0, 6.1], "optB88-vdW": [-1.01, 0.84, 5.1, 6.4, 7.4], "RPBE": [-0.79, 0.97, 3.8, 5.3, 6.4], "bonds_at_the_saddle": "C–H 1.81 Å", "log10_prefactor": 13.9}, {"step": "CH3C* → CH2C* + H*", "times": "2", "rev-vdW-DF2": [0.03, 1.3, -0.2, 2.0, 3.5], "r²SCAN+rVV10": [-0.07, 1.39, -1.1, 1.3, 2.9], "optB88-vdW": [0.02, 1.29, 0.0, 2.1, 3.6], "RPBE": [0.3, 1.48, -2.1, 0.4, 2.2], "bonds_at_the_saddle": "C–H 1.51 Å", "log10_prefactor": 13.4}, {"step": "CH2C* → CHC* + H*", "times": "2", "rev-vdW-DF2": [-0.05, 0.9, 4.8, 6.2, 7.3], "r²SCAN+rVV10": [0.01, 0.95, 4.3, 5.8, 6.9], "optB88-vdW": [-0.11, 0.88, 5.0, 6.4, 7.4], "RPBE": [0.05, 1.01, 3.6, 5.3, 6.4], "bonds_at_the_saddle": "C–H 1.84 Å", "log10_prefactor": 14.1}, {"step": "CHC* → C2* + H*", "times": "2", "rev-vdW-DF2": [0.21, 1.21, 1.5, 3.5, 5.0], "r²SCAN+rVV10": [0.24, 1.19, 1.7, 3.8, 5.2], "optB88-vdW": [0.12, 1.17, 1.9, 3.9, 5.3], "RPBE": [0.28, 1.26, 0.9, 3.1, 4.6], "bonds_at_the_saddle": "C–H 1.85 Å", "log10_prefactor": 14.2}, {"step": "CH3CH(CH3)NC(CH3)NC(CH3)CH3* + H* → iPr-amd*", "rev-vdW-DF2": [0.14, 0.77, 3.9, 5.3, 6.3], "r²SCAN+rVV10": [0.12, 0.76, 4.1, 5.4, 6.4], "optB88-vdW": [0.2, 0.83, 3.3, 4.8, 5.8], "RPBE": [-0.02, 1.05, 1.0, 2.9, 4.2], "bonds_at_the_saddle": "C–H 1.61 Å", "log10_prefactor": 12.1}, {"step": "2 H* → H2*", "times": "9", "values": "as above"}, {"step": "H2* → H2(g)", "times": "9", "values": "as above"}]}, "by_thermodynamics": {"about": "Each reactant's most favourable overall reaction by itself or with the film, whatever its rate, among the calculated solids and this network's gases, by rev-vdW-DF2's free energy at 300 °C.", "Ni(iPr-amd)2": {"reaction": "23/2 NiAl(s) + Ni(iPr-amd)2(g) → 5/2 Ni5Al3(s) + 4 AlN(s) + 15/2 C(s) + 17/2 CH4(g)", "electronic energy, and free energy at 200, 300 and 400 °C with each gas at 1 bar, in eV": {"rev-vdW-DF2": [-12.91, -17.78, -18.63, -19.46], "r²SCAN+rVV10": [-13.22, -18.09, -18.94, -19.77], "optB88-vdW": [-13.97, -18.84, -19.69, -20.52], "RPBE": [-11.65, -16.52, -17.37, -18.2]}, "agreement": "The functionals agree on the sign at 300 °C, where they differ by up to 2.32 eV, or 12% of its mean size."}, "Al(CH3)3": {"reaction": "2 NiAl(s) + Al(CH3)3(g) → Ni2Al3(s) + 3/4 C(s) + 9/4 CH4(g)", "electronic energy, and free energy at 200, 300 and 400 °C with each gas at 1 bar, in eV": {"rev-vdW-DF2": [-1.76, -2.04, -2.1, -2.16], "r²SCAN+rVV10": [-1.78, -2.06, -2.12, -2.18], "optB88-vdW": [-1.71, -1.98, -2.04, -2.1], "RPBE": [-1.58, -1.86, -1.92, -1.98]}, "agreement": "The functionals agree on the sign at 300 °C, where they differ by up to 0.20 eV, or 10% of its mean size."}, "H2": "none"}, "decomposition_in_the_gas": {"method": "Single points in Gaussian bases in our DFT code, on PBE0-D3(BJ) structures, for the single steps that a search with the learned potential OrbMol-v2 found likeliest. Saddles have transition-state theory's rates, and bonds that break without one a ceiling, from rejoining at every collision. The rates are for 10 Pa of the vapour in 100 Pa of N2, and are forward ones alone, so less is lost where the products rejoin. Surfaces, chains and routes of several steps aren't counted, and can be far faster. Against 5 measured rates of silanes' and aluminium alkyls' eliminations at high pressure, the rates were off by a mean factor of 18.1 in ωB97M-V, 19.8 in PBE0-D3(BJ) and 86.0 in r²SCAN-D4. As free-energy barriers, in ωB97M-V, 8 differences between them of over 0.2 eV (0.68 on average) were 29% off, and 100% had the right sign. So ωB97M-V missed our pass mark (tenfold, with differences under 50% off and 85% right in sign). No transition metal's rate was checked, nor the slowing at low pressure. These rates aren't in the simulation.", "Ni(iPr-amd)2": {"no_result": "It isn't given here."}, "Al(CH3)3": {"fastest_at_400_°C": "Al(CH3)3 → Al(CH3)2 + CH3", "log10 of a ceiling on the calculated channels' forward rate per second at 200, 300 and 400 °C": {"ωB97M-V": [-21.6, -14.8, -9.9], "PBE0-D3(BJ)": [-18.9, -12.6, -8.1], "r²SCAN-D4": [-17.6, -11.4, -7.1], "ωB97M(2)": [-21.1, -14.3, -9.6], "CCSD(T)": [-20.3, -13.7, -9.0]}}, "H2": {"fastest_at_400_°C": "H2 → 2 H", "log10 of a ceiling on the calculated channels' forward rate per second at 200, 300 and 400 °C": {"ωB97M-V": [-39.8, -31.6, -25.8], "PBE0-D3(BJ)": [-38.0, -30.1, -24.5], "r²SCAN-D4": [-39.4, -31.3, -25.6], "ωB97M(2)": [-39.8, -31.6, -25.8], "CCSD(T)": [-40.2, -31.9, -26.1]}}}}, "simulated_growth": {"about": "Simulated every 25 °C. Growth is the metal's atoms a nm² in the last cycle, and counts from 0.15. It's unlimited, as in chemical vapour deposition, if it's over 30 or if a dose of the precursor by itself still deposits over a quarter as much after 200 to 1,900 s of it, on the shared steps, which lack any traps or routes that this cycle's add. That deposit may then still be changing, by tenfold or more. What one reactant deposits otherwise is named at about that share, and etching is a net loss of the metal. Such rates assume an endless supply of gas. Self-limited growth needn't be saturated, since the cycle may clear the residues that stop a reactant by itself. A window is where growth is self-limited, the metal's share of the deposit is within 9 at.% of the film's, the precursor doesn't go on depositing with its residues, and no foreign solid is named. One is named only if it's favoured at the end of every dose (in unlimited growth, of the precursor's), among the elements and the incomplete set of compounds, nearly all binary, that were calculated. The face also has to hold over one atom a nm² of each of its foreign elements, even if only in whole ligands, so a solid may be favoured within a window too. Of several, the one that gains most for each of its atoms is named, though another may be more stable. All four functionals put every checked deposition from a halide, a carbonyl or RuO4 too far uphill, by about half of its enthalpy's mean size, so a lack of growth, or etching, may be false even where they agree.", "doubt": "The precursor's carbon has no sink in the model's main runs, so any that stays shuts the face, and limits the growth by assumption. A lack of deposition by the precursor alone, or a window's upper end, is therefore no sign that it's stable. In the other limit, if its carbon can also become graphite with no barrier, which may be too easy, the precursor alone still stops up to 650 °C in rev-vdW-DF2. Other residues, or fragments that don't reach bare C, can still shut the face, so that is no sign of stability either.", "rev-vdW-DF2": {"outcomes": {"50 °C": "no growth of NiAl, with solid C favoured", "75 °C": "no growth of NiAl, with solid AlN favoured", "100 to 275 °C": "no growth of NiAl, with solid C favoured", "300 to 325 °C": "no growth of NiAl, with solid AlN favoured", "350 °C": "no growth of NiAl, with solid AlN favoured; the co-reactant by itself, from the clean face, goes on depositing its own metal", "375 to 400 °C": "the cycles deposit an excess of the co-reactant's metal, with solid AlN favoured; the co-reactant by itself, from the clean face, goes on depositing its own metal", "425 to 650 °C": "the cycles deposit an excess of the co-reactant's metal, with solid C favoured; the co-reactant by itself, from the clean face, goes on depositing its own metal"}, "°C": [100, 150, 200, 250, 300, 350, 400], "Ni in a cycle": [0, 0, 0.0069, 0, 0, 0, 0], "Al in a cycle": [0, 0, 0.0072, 0.019, 0, 0.35, 3.9], "Ni from the precursor alone, with no sink for its carbon": [0, 0, 0, 0, 0, 0, 0], "Ni from the precursor alone, if its residues can form solids, and its carbon graphite, with no barrier": [0, 0, 0, 0, 0, 0, 0], "atoms from Al(CH3)3 alone, in one dose after a long exposure of the clean face": [0, 0, 0, 0.019, 0.013, 0.36, 3.6], "still_changing_in_the_last_cycle": "250 °C", "C left in broken ligands by its first dose": [14, 12, 12, 11, 9.6, 9.5, 9.4], "at_350_°C_where_the_cycles_give_no_growth": {"left_on_each_nm2": {"Al*": 11, "Al(CH3)*": 3.6, "C*": 2.7, "CH2C(CH2)N*": 2.3}}}, "r²SCAN+rVV10": {"outcomes": {"50 to 200 °C": "no growth of NiAl, with solid C favoured", "225 to 250 °C": "no growth of NiAl, with solid AlN favoured", "275 to 300 °C": "no growth of NiAl, with solid AlN favoured; the co-reactant by itself, from the clean face, goes on depositing its own metal", "325 to 475 °C": "the cycles deposit an excess of the co-reactant's metal, with solid AlN favoured; the co-reactant by itself, from the clean face, goes on depositing its own metal", "500 °C": "the cycles deposit an excess of the co-reactant's metal, with solid C favoured; the co-reactant by itself, from the clean face, goes on depositing its own metal", "525 °C": "the cycles deposit an excess of the co-reactant's metal, with solid Al4C3 favoured; the co-reactant by itself, from the clean face, goes on depositing its own metal", "550 to 575 °C": "the cycles deposit an excess of the co-reactant's metal, with solid AlN favoured; the co-reactant by itself, from the clean face, goes on depositing its own metal", "600 to 650 °C": "the cycles deposit an excess of the co-reactant's metal, with solid Al4C3 favoured; the co-reactant by itself, from the clean face, goes on depositing its own metal"}, "°C": [100, 150, 200, 250, 300, 350, 400], "Ni in a cycle": [0.0064, 0, 0, 0, 0, 0, 0], "Al in a cycle": [0.0066, 0, 0.012, 0.027, 0.74, 8.5, 66], "Ni from the precursor alone, with no sink for its carbon": [0, 0, 0, 0, 0, 0, 0], "Ni from the precursor alone, if its residues can form solids, and its carbon graphite, with no barrier": [0, 0, 0, 0, 0, 0, 0], "atoms from Al(CH3)3 alone, in one dose after a long exposure of the clean face": [0, 0, 0.013, 0.024, 0.74, 6.8, 55], "still_changing_in_the_last_cycle": "50 and 200 °C", "C left in broken ligands by its first dose": [14, 13, 12, 11, 10, 9.8, 9.6], "at_300_°C_where_the_cycles_give_no_growth": {"left_on_each_nm2": {"Al*": 9.1, "Al(CH3)*": 5.5, "CH2*": 3.1, "CH2C(CH2)N*": 2.5}, "most_limiting_step": "Al(CH3)3* → Al(CH3)3(g), in the dose and purge of H2. Its barrier on the bare face is 1.74 eV. Made ten times faster both ways, it raises the growth a few cycles later from 0.00013 to 0.0018, the most of 28 tried that pile up no residue. Over the last 20 of 200 more cycles the mean growth is 0.0018 with that haste, and 0.00013 without."}}, "optB88-vdW": {"outcomes": {"50 °C": "no growth of NiAl", "75 to 100 °C": "no growth of NiAl, with solid AlN favoured", "125 to 325 °C": "no growth of NiAl, with solid C favoured", "350 to 375 °C": "no growth of NiAl, with solid AlN favoured; the co-reactant by itself, from the clean face, goes on depositing its own metal", "400 to 425 °C": "the cycles deposit an excess of the co-reactant's metal, with solid AlN favoured; the co-reactant by itself, from the clean face, goes on depositing its own metal", "450 to 575 °C": "the cycles deposit an excess of the co-reactant's metal, with solid C favoured; the co-reactant by itself, from the clean face, goes on depositing its own metal", "600 to 650 °C": "the cycles deposit an excess of the co-reactant's metal, with solid Al4C3 favoured; the co-reactant by itself, from the clean face, goes on depositing its own metal"}, "°C": [100, 150, 200, 250, 300, 350, 400], "Ni in a cycle": [0, 0, 0.0056, 0, 0.012, 0, 0], "Al in a cycle": [0, 0, 0.0058, 0.012, 0.018, 0.0052, 2.6], "Ni from the precursor alone, with no sink for its carbon": [0, 0, 0, 0, 0, 0, 0], "Ni from the precursor alone, if its residues can form solids, and its carbon graphite, with no barrier": [0, 0, 0, 0, 0, 0, 0], "atoms from Al(CH3)3 alone, in one dose after a long exposure of the clean face": [0, 0, 0, 0.0084, 0.018, 0.29, 2.7], "still_changing_in_the_last_cycle": "225 to 250 and 350 °C", "C left in broken ligands by its first dose": [14, 13, 12, 12, 10, 9.7, 9.5], "at_375_°C_where_the_cycles_give_no_growth": {"left_on_each_nm2": {"Al*": 9.8, "C*": 3.3, "Al(CH3)*": 2.5, "CH2C(CH2)N*": 2.4}}}, "RPBE": {"outcomes": {"50 to 100 °C": "no growth of NiAl", "125 to 275 °C": "no growth of NiAl, with solid C favoured", "300 to 350 °C": "no growth of NiAl, with solid C favoured; the co-reactant by itself, from the clean face, goes on depositing its own metal", "375 to 650 °C": "the cycles deposit an excess of the co-reactant's metal, with solid C favoured; the co-reactant by itself, from the clean face, goes on depositing its own metal"}, "°C": [100, 150, 200, 250, 300, 350, 400], "Ni in a cycle": [0, 0, 0, 0, 0, 0, 0], "Al in a cycle": [0, 0, 0, 0, 0, 0.22, 6.6], "Ni from the precursor alone, with no sink for its carbon": [0, 0, 0, 0, 0, 0, 0], "Ni from the precursor alone, if its residues can form solids, and its carbon graphite, with no barrier": [0, 0, 0, 0, 0, 0, 0], "atoms from Al(CH3)3 alone, in one dose after a long exposure of the clean face": [0.0064, 0, 0.0058, 0.0085, 0.22, 0.68, 6.3], "C left in broken ligands by its first dose": [0, 0, 0, 0, 0, 0, 0], "at_350_°C_where_the_cycles_give_no_growth": {"left_on_each_nm2": {"Al*": 9.4, "CH2*": 3.5, "C*": 2.6, "Al(CH3)*": 1.9}}}, "rev-vdW-DF2, if every adsorbate crowds every other": {"50 to 325 °C": "no growth of NiAl, with solid C favoured", "350 to 375 °C": "no growth of NiAl, with solid C favoured; the co-reactant by itself, from the clean face, goes on depositing its own metal", "400 to 575 °C": "the cycles deposit an excess of the co-reactant's metal, with solid C favoured; the co-reactant by itself, from the clean face, goes on depositing its own metal", "600 to 650 °C": "the cycles deposit an excess of the co-reactant's metal; the co-reactant by itself, from the clean face, goes on depositing its own metal"}}, "one_simulated_cycle": {"about": "Cycle 100 of rev-vdW-DF2's simulation at 400 °C, on each nm². Only the largest amounts are given.", "doses": [{"dose": "Ni(iPr-amd)2", "gases_given_off_less_taken_up": {"H2(g)": 0.0078}, "left_after_its_purge": {"Al*": 10, "C*": 3.9, "Al(CH3)*": 2.8, "CH2C(CH2)N*": 2.1, "N*": 0.23, "CHCHCH*": 0.054}, "change_in_solids": {}}, {"dose": "Al(CH3)3", "gases_given_off_less_taken_up": {"CH3(g)": 11, "Al(CH3)3(g)": -4.6, "AlH(CH3)2(g)": 0.16, "C2H2(g)": 0.012, "H2(g)": 0.0055}, "left_after_its_purge": {"Al*": 10, "Al(CH3)*": 5.5, "C*": 4.0, "CH2C(CH2)N*": 2.1, "N*": 0.23}, "change_in_solids": {"Al(s)": 1.8}}, {"dose": "H2", "gases_given_off_less_taken_up": {"CH4(g)": 0.85, "Al(CH3)3(g)": 0.55, "H2(g)": -0.48, "AlH(CH3)2(g)": 0.039, "CH3(g)": 0.033, "C2H4(g)": 0.016, "C2H2(g)": 0.0074}, "left_after_its_purge": {"Al*": 10, "C*": 3.9, "Al(CH3)*": 2.9, "CH2C(CH2)N*": 2.1, "N*": 0.23, "CHCHCH*": 0.057}, "change_in_solids": {"Al(s)": 2.0}}]}, "simulated_window_up_to_400_°C": {"rev-vdW-DF2": "none", "r²SCAN+rVV10": "none", "optB88-vdW": "none", "RPBE": "none", "agreement": "No functional has one.", "rev-vdW-DF2, if every adsorbate crowds every other": "none"}}